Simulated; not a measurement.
{"formula": "HgZnNi2F8", "space_group": "Cmmm", "property": "band gap", "method": {"name": "HSE06, without phonons or spin–orbit coupling, but for the values that name the coupling", "program": "dft", "known_error": "In our tests on 44 magnetic insulators of 3d metals, HSE06 missed the measured gap, mostly an edge of absorption, by 0.7 eV on average, and was usually too wide."}, "notes": ["Whether the gap is direct is judged in the zone of the magnetic cell, which is twice as large as the crystal's primitive cell and folds its bands.", "Excitations within a partly filled d shell can absorb light far below this gap.", "That is with the moments along c, and is only an estimate, since a magnet's band edges may be other states in the two methods.", "The remaining notes are on the crystal's structure and ground state.", "r²SCAN+U can choose the wrong magnetic order, or give one to a crystal that really has none."], "values": {"band_gap_eV": 4.24, "gap_type": "direct", "least_direct_gap_eV": 4.24, "band_gap_with_spin_orbit_eV": 4.16, "sizes_of_the_largest_moments_within_atomic_spheres_μB": {"Ni": 1.76}}, "structure": {"cell": {"a": 6.785, "b": 6.874, "c": 6.454}, "sites": [["Hg", "2a", 0, 0, 0], ["Zn", "2d", 0, 0, 0.5], ["Ni", "4l", 0, 0.5, 0.261], ["F", "4i", 0, 0.3261, 0], ["F", "4j", 0, 0.3052, 0.5], ["F", "8o", 0.208, 0, 0.2783]], "relaxed_in": "r²SCAN+U (U = 2.4 eV on Ni)", "starting_structure": "a calculated one from the Alexandria database"}, "ground_state": {"method": "r²SCAN+U", "program": "dft", "energy_above_hull_meV_per_atom": 44, "band_gap_eV": 2.98, "band_gap_with_spin_orbit_eV": 2.9, "magnetic_order": "antiferromagnetic"}, "notes_on_the_results": {"notes": ["The gap with spin–orbit coupling is HSE06's, less the 0.08 eV that the coupling takes from the gap in r²SCAN+U on this structure."]}, "run_times": {"this_property": ["HSE06 single point with band energies (24 atoms, 30 k-points, bands at 6 k-points, spin-polarised): 85 s on 16 vCPUs (Intel Xeon)."]}}